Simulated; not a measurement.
{"formula": "RbIrO4", "space_group": "C2/c", "property": "orbital make-up of the electronic states", "method": {"name": "r²SCAN, with Löwdin's projections of the states", "program": "our DFT code", "known_error": "In our tests on 61 crystals, our DFT code and VASP agreed within 0.05 eV on a centre and 1 point on a share nine times in ten, but another choice of orbitals often changes a share by 10 to 60% of itself, and typically moves a centre by 0.1 eV, or by 0.3 for an early metal's d and 0.7 for a metal's p."}, "notes": ["Our DFT code projects the states on free atoms' orbitals, made orthogonal by Löwdin's method, and our own script averages over energy, so counts and shares are approximate.", "A shell's centre is the mean energy of the middle 80% of its filled states, over all its element's atoms, and its marks are the means around their 10% and 90% points. Its count includes its share of the bonds, so a formally empty shell has one too.", "What a shell has below the lowest energy that is counted, as in the 2s bands of N, O and F, is left out, so its count can be short.", "Energies are from the valence-band top, and states are counted down to −12 eV, or −17 for Rb 4p. A shell may have gaps between its marks, so its centre is a mean and needn't be a level. Weight in a distant band can pull a mark far out, and the centre too.", "The shares of the highest filled and the lowest empty state are means over any states that are degenerate with them. Those within 0.3 eV can differ, since a flatter band nearby can outweigh that state.", "The rest of the states lies in shells that aren't named, such as most elements' outer s, or in no orbital, as between the atoms. Most metals' empty p shells aren't projected on, so their neighbours' counts and shares take in part of that weight.", "These states are calculated without spin–orbit coupling, which would split Ir 5d and Rb 4p."], "caution": "The crystal's structure or ground state is in some doubt; see the notes after the results.", "structure": {"cell": {"a": 6.754, "b": 10.951, "c": 6.206, "beta": 107.94}, "sites": [["Rb", "4e", 0, 0.168, 0.25], ["Ir", "4e", 0, 0.5005, 0.25], ["O", "8f", 0.0038, 0.3849, 0.5266], ["O", "8f", 0.2359, 0.0375, 0.6627]], "relaxed_in": "r²SCAN", "starting_structure": "a calculated one from the Alexandria database"}, "values": {"filled_shells": {"Rb 4p": {"electrons_per_atom": 6.0, "centre_eV": -9.46, "lower_mark_eV": -9.6, "upper_mark_eV": -9.1}, "Ir 5d": {"electrons_per_atom": 5.9, "centre_eV": -5.73, "lower_mark_eV": -7.3, "upper_mark_eV": -0.9}, "O 2p": {"electrons_per_atom": 4.7, "centre_eV": -3.3, "lower_mark_eV": -6.8, "upper_mark_eV": -1.2}}, "shares_within_0.3_eV_of_the_valence_band_top_percent": {"O 2p": 57, "Ir 5d": 39, "the rest": 3}, "shares_within_0.3_eV_of_the_conduction_band_bottom_percent": {"O 2p": 60, "Ir 5d": 38, "the rest": 3}, "shares_of_the_highest_filled_state_percent": {"O 2p": 59, "Ir 5d": 39, "the rest": 2}, "shares_of_the_lowest_empty_state_percent": {"O 2p": 57, "Ir 5d": 39, "the rest": 4}}, "ground_state": {"method": "r²SCAN", "program": "our DFT code", "energy_above_hull_meV_per_atom": 21, "magnetic_order": "none"}, "notes_on_the_results": {"notes": ["The highest energy at which Rb 4p holds most of the states is −9.25 eV, and the next band begins 1.70 eV above that.", "The remaining notes are on the crystal's structure and ground state.", "In our tests on compounds of Rh, Ir, Pd, Pt or Au with oxygen or a halogen, so narrow a gap in r²SCAN was typically 45 to 65% narrower than HSE06's, which may itself be too wide."]}, "run_times": {"this_property": ["Our DFT code, r²SCAN single point with density of states (12 atoms, 180 k-points, 10×10×10 k-mesh for the density of states): 32 s on 16 vCPUs (Intel Xeon)."]}}